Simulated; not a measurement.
{"formula": "PdCu4Au", "space_group": "P2_1/m", "property": "relaxed structure and formation energy", "method": {"name": "r²SCAN", "program": "dft", "known_error": "On alloys and other crystals with few anions or none in our tests, it missed measured formation enthalpies by 0.05 eV per atom and volumes by 1.5% on average. Its competing phases and elements may have used any of our builds. Put on one zero, their energies agreed within 0.13 meV per atom in nine of ten, but about one magnetic run in fifty ended in another state."}, "notes": ["DFT took every step of the relaxation. No distortion of lower symmetry was looked for, except any that an order of spins or orbitals brings, so the crystal may be unstable against one.", "The values with spin–orbit coupling rest on a further run, with no atom moved. All the others leave it out.", "The hull is built from a list of measured and predicted phases of these elements, in the same method. Most of those were relaxed by a learned potential and then loosely by DFT, which in a few left the potential's cell as it was.", "In our tests the cohesive energies of 22 transition metals missed by 0.4 eV per atom on average, and a compound carries its elements' errors in proportion.", "The states at the Fermi level are averaged over about 0.1 eV.", "A label such as Cu1 counts that element's sites, in the structure's order.", "The formation energy is relative to fcc Pd (ferromagnetic in r²SCAN, unlike the real metal; the moments lower that metal by about 10 meV per Pd atom), fcc Cu and fcc Au.", "Our list of phases has no other structure of this formula, so none was compared."], "caution": "Some of these results are doubtful; see the notes after them.", "values": {"formation_energy_eV_per_atom": -0.061, "energy_above_hull_meV_per_atom": 38, "cohesive_energy_eV_per_atom": 3.91, "band_gap_eV": 0.0, "states_at_fermi_level_per_eV_per_atom": 0.27, "unenhanced_sommerfeld_coefficient_mJ_per_K2_per_mol_of_atoms": 0.64, "density_g_per_cm3": 11.8, "volume_Å3_per_atom": 13.08, "magnetic_order": "none", "formation_energy_with_spin_orbit_eV_per_atom": -0.068, "band_gap_with_spin_orbit_eV": 0.0, "states_at_fermi_level_with_spin_orbit_per_eV_per_atom": 0.27, "dimensions_of_bonding": 3, "is_polar": false, "nearest_neighbours_Å": {"Cu–Cu": 2.42, "Pd–Cu": 2.55, "Cu–Au": 2.57}, "neighbours": {"Pd": "8 Cu at 2.55 to 2.66 Å, 2 Pd at 2.87 Å and 2 Au at 2.99 Å", "Cu1": "7 Cu at 2.42 to 2.82 Å, 1 Pd at 2.58 Å and 3 Au (2 at 2.61 and 1 at 2.79 Å)", "Cu2": "8 Cu at 2.49 to 3.00 Å, 2 Au at 2.57 and 2.60 Å and 3 Pd (2 at 2.64 and 1 at 2.66 Å)", "Cu3": "8 Cu at 2.47 to 2.84 Å and 3 Au (1 at 2.64 and 2 at 2.81 Å)", "Cu4": "5 Cu (1 at 2.47, 2 at 2.90 and 2 at 3.00 Å), 4 Pd (1 at 2.55, 2 at 2.59 and 1 at 2.61 Å) and 3 Au (2 at 2.61 and 1 at 2.62 Å)", "Au": "11 Cu at 2.57 to 2.81 Å and 2 Pd at 2.99 Å"}, "lowest_mixture_of_other_formulas": [{"formula": "PdCu6Au", "space_group": "P4/mmm", "share_of_atoms": 0.667, "formation_energy_eV_per_atom": -0.079, "structure_is_from": "Alexandria"}, {"formula": "PdCu2Au", "space_group": "I4/mmm", "share_of_atoms": 0.333, "formation_energy_eV_per_atom": -0.14, "structure_is_from": "OQMD"}], "energy_above_that_mixture_meV_per_atom": 38, "lower_form_from_a_second_start": {"space_group": "P2_1/m", "cell": {"a": 5.262, "b": 3.815, "c": 7.849, "beta": 92.29}, "sites": [["Pd", "2e", 0.131, 0.25, 0.4155], ["Cu", "2e", 0.1258, 0.25, 0.0749], ["Cu", "2e", 0.1093, 0.25, 0.7566], ["Cu", "2e", 0.6465, 0.25, 0.0875], ["Cu", "2e", 0.6356, 0.25, 0.4145], ["Au", "2e", 0.6039, 0.25, 0.7588]]}}, "structure": {"cell": {"a": 5.165, "b": 4.151, "c": 7.707, "beta": 108.17}, "sites": [["Pd", "2e", 0.1139, 0.25, 0.418], ["Cu", "2e", 0.0854, 0.25, 0.0776], ["Cu", "2e", 0.1434, 0.25, 0.7691], ["Cu", "2e", 0.5958, 0.25, 0.0929], ["Cu", "2e", 0.619, 0.25, 0.4175], ["Au", "2e", 0.6369, 0.25, 0.7604]], "relaxed_in": "r²SCAN", "before_relaxation": {"source": "a calculated one from the Alexandria database", "space_group": "P2_1/m", "cell": {"a": 5.209, "b": 4.134, "c": 7.833, "beta": 104.5}, "sites": [["Pd", "2e", 0.117, 0.25, 0.4158], ["Cu", "2e", 0.0949, 0.25, 0.0746], ["Cu", "2e", 0.1432, 0.25, 0.762], ["Cu", "2e", 0.604, 0.25, 0.0915], ["Cu", "2e", 0.622, 0.25, 0.4154], ["Au", "2e", 0.6398, 0.25, 0.7589]]}}, "notes_on_the_results": {"notes": ["Started from a learned potential's guess instead, DFT relaxes the crystal into another form, with space group P2_1/m and 13.12 Å³ per atom, which is 9 meV per atom lower, and which the energy above the hull doesn't count.", "Neighbours in that form: Pd has 8 Cu at 2.61 to 2.68 Å, 2 Pd at 2.73 Å and 2 Au at 2.76 Å [cuboctahedron]. Cu1 has 9 Cu at 2.50 to 2.74 Å, 1 Pd at 2.67 Å and 2 Au at 2.69 Å [cuboctahedron]. Cu2 has 7 Cu at 2.50 to 2.72 Å, 2 Au at 2.60 and 2.66 Å and 3 Pd (2 at 2.63 and 1 at 2.68 Å) [cuboctahedron]. Cu3 has 9 Cu at 2.53 to 2.78 Å and 3 Au (1 at 2.58 and 2 at 2.64 Å) [cuboctahedron]. Cu4 has 5 Cu (1 at 2.57, 2 at 2.72 and 2 at 2.76 Å), 4 Pd (3 at 2.61 and 1 at 2.66 Å) and 3 Au (2 at 2.63 and 1 at 2.71 Å) [cuboctahedron]. Au has 10 Cu at 2.58 to 2.71 Å and 2 Pd at 2.76 Å [cuboctahedron]. The shortest Au–Au distance is 3.81 Å.", "The other values and the later notes are of the crystal, and not of that form.", "No lower state came from starting with parallel or opposed spins.", "Its electrons could fill whole bands, but these overlap the next by at least 1.58 eV."]}, "run_times": {"relaxation_and_ground_state": ["The learned potential PET-MAD, first guess at the structure, which DFT may not use (12 atoms): 14 s on 4 vCPUs (AMD EPYC).", "r²SCAN single point, 9 runs (12 atoms): from 16 s (210 k-points, light settings) to 21 s (240 k-points, light settings) on 4 vCPUs, summing to 2.9 min.", "r²SCAN single point, 18 runs: from 11 s (12 atoms, 210 k-points, spin-polarised, light settings) to 58 s (24 atoms, 120 k-points, spin-polarised, light settings) on 16 vCPUs, summing to 7.8 min.", "r²SCAN relaxation, 5 runs (12 atoms): from 8 s (96 k-points, 5 steps) to 42 s (560 k-points, 7 steps) on 16 vCPUs, summing to 2.0 min.", "r²SCAN single point with band energies (12 atoms, 280 k-points, bands at 416 k-points): 30 s on 16 vCPUs (AMD EPYC).", "r²SCAN single point with density of states (12 atoms, 120 k-points, 960-point k-mesh for the density of states): 14 s on 16 vCPUs (AMD EPYC).", "r²SCAN+SOC single point with density of states (12 atoms, 120 k-points, 960-point k-mesh for the density of states): 57 s on 16 vCPUs (AMD EPYC).", "Together these used 3.2 vCPU-hours."]}}